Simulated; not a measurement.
{"formula": "La3CBr5", "space_group": "C2/c", "property": "effective masses", "method": {"name": "r²SCAN+rVV10 without spin–orbit coupling or phonons, as the bare bands' conductivity masses, averaged over each edge's carriers at 300 K", "program": "The DFT code and BoltzTraP2 26.3.1", "known_error": "We have no test on bands as narrow as its holes', whose masses depend strongly on the functional, and whose real carriers often hop as small polarons, while in our tests the electrons' masses of 12 semiconductors were 8% off HSE06's."}, "notes": ["A carrier's mass is the harmonic mean over directions.", "The distance to the next band is the least at one k-point, among the states within 0.1 eV of the edge.", "Coordinates of k are in the reciprocal axes of the conventional cell.", "The remaining notes are on the crystal's structure and ground state.", "The gap of a halide in r²SCAN+rVV10 is typically 25 to 35% too narrow, by our tests."], "caution": "Some of these results are doubtful; see the notes after them.", "values": {"electron_mass_mₑ": 1.5, "electron_masses_by_direction_mₑ": {"along b": 1.2, "at 7° from [101]": 1.3, "at 6° from [10−1]": 2.3}, "electron_density_of_states_mass_mₑ": 1.3, "effective_density_of_conduction_states_at_300_K_per_cm3": 3.8e+19, "conduction_bottom_at": "zone-boundary point k = (1, 0, 0)", "distance_to_the_next_conduction_band_eV": 0.03, "hole_mass_mₑ": 9.6, "hole_masses_by_direction_mₑ": {"at 6° from a": 5.7, "along b": 10, "at 6° from the normal to the ab plane": 24}, "hole_density_of_states_mass_mₑ": 8.7, "effective_density_of_valence_states_at_300_K_per_cm3": 6.5e+20, "valence_top_at": "Γ", "distance_to_the_next_valence_band_eV": 0.0}, "structure": {"cell": {"a": 14.189, "b": 10.874, "c": 14.583, "beta": 106.74}, "sites": [["La", "8f", 0.1398, 0.477, 0.4059], ["La", "8f", 0.1488, 0.1388, 0.1749], ["La", "8f", 0.1516, 0.1671, 0.9124], ["C", "8f", 0.2463, 0.359, 0.9208], ["Br", "4a", 0, 0, 0], ["Br", "4e", 0, 0.3032, 0.25], ["Br", "4e", 0, 0.642, 0.25], ["Br", "4e", 0, 0.9777, 0.25], ["Br", "8f", 0.0396, 0.3411, 0.019], ["Br", "8f", 0.2281, 0.1107, 0.4068], ["Br", "8f", 0.2392, 0.1231, 0.728]], "relaxed_in": "r²SCAN+rVV10", "starting_structure": "a calculated one from the Materials Project"}, "ground_state": {"method": "r²SCAN+rVV10", "program": "dft", "energy_above_hull_meV_per_atom": 0, "magnetic_order": "none"}, "notes_on_the_results": {"notes": ["A check of the slopes at some points suggests that the interpolation makes the holes about 13% too heavy.", "The remaining notes are on the crystal's structure and ground state.", "Learned potentials relaxed some other structures of this formula and put them higher, and DFT didn't calculate them, so one may still be lower."]}, "run_times": {"this_property": ["r²SCAN+rVV10 single point with band energies, 5 runs (36 atoms, 15 k-points): from 25 s (bands at 17 k-points) to 3.1 min (bands at 320 k-points) on 16 vCPUs, summing to 9.8 min.", "BoltzTraP2, band interpolation and Boltzmann transport (36 atoms, 20 bands, 374 irreducible k-points): 4 s on 4 vCPUs (AMD EPYC).", "Together these used 2.6 vCPU-hours."]}}